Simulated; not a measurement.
{"formula": "Ca4RhAg", "space_group": "C2/c", "property": "Bader charges", "method": {"name": "r²SCAN, with Bader's analysis of the density", "program": "our DFT code", "known_error": "In our tests on over 100 crystals, our DFT code's and VASP's mean charges of an element differed by 0.01 e in the median, and by about 0.3 e at most, in perchlorates, where our DFT code's match a calculation with all the electrons."}, "notes": ["A Bader charge is not an oxidation state: in a salt it's usually smaller, and in an alloy it also counts how the atoms share the space.", "Our own script averages the atoms' charges, and gives any maximum of the density on a bond between two like atoms of a non-metal or metalloid to those atoms.", "Electrons between the atoms, as in an electride, count as an atom's unless the density has a maximum there."], "structure": {"cell": {"a": 9.346, "b": 13.703, "c": 6.463, "beta": 122.2}, "sites": [["Ca", "8f", 0.1176, 0.1711, 0.0898], ["Ca", "8f", 0.2111, 0.4386, 0.2854], ["Rh", "4e", 0, 0.0008, 0.25], ["Ag", "4e", 0, 0.6369, 0.25]], "relaxed_in": "r²SCAN", "starting_structure": "a calculated one from the Alexandria database"}, "values": {"mean_charges_e": {"Ca": 1.17, "Rh": -2.39, "Ag": -2.29}, "mean_basin_volumes_Å3": {"Ca": 19.2, "Rh": 42.4, "Ag": 56.0}}, "ground_state": {"method": "r²SCAN", "program": "our DFT code", "energy_above_hull_meV_per_atom": 0, "magnetic_order": "none"}, "run_times": {"this_property": ["Our DFT code, r²SCAN single point with Bader charges (12 atoms, 288 k-points): 19 s on 16 vCPUs (AMD EPYC)."]}}